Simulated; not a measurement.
{"material": "amorphous C₅₉H₄₁ at 1.718 g/cm³", "nominal_atomic_percent": {"C": 59.0, "H": 41.0}, "how_its_cells_were_made": "Learned potentials (NEPs) cooled 6 melts of about 141 atoms (starting temperature 4000 K) at 8.8 to 35 K/ps, at the stated density. Of several coolings of each, the amorphous one of lowest energy was annealed by the learned potential PET-MAD. The amorphous ones were 5 from NEP89. VASP, in r²SCAN+rVV10 without spin, then relaxed each glass's atoms at 0 K. Springs hindered gas molecules from forming while it was hot. The density is an input. So fast a quench leaves far more dangling bonds than a real film has, and the composition may really crystallise or unmix.", "remarks": ["Some of these results are doubtful; see the notes after them."], "cell": "Number 4 of 5. One cell's values scatter about the glass's.", "atoms_in_the_cell": {"C": 83, "H": 58}, "structure": {"method": "A learned potential's quench, last relaxed in r²SCAN+rVV10 by our DFT code.", "cubic_cell_side_angstrom": 10.066, "positions_angstrom": {"C": [[5.92, 4.66, 0.55], [9.56, 1.1, 9.81], [4.73, 1.31, 3.79], [0.63, 6.65, 0.76], [5.81, 1.51, 8.76], [9.69, 3.9, 1.75], [6.19, 2.01, 7.48], [5.16, 0.72, 1.43], [9.5, 8.01, 7.87], [5.59, 5.45, 2.67], [0.61, 3.1, 4.31], [8.74, 5.2, 6.45], [1.55, 9.44, 8.09], [9.18, 3.36, 4.08], [5.54, 5.64, 8.07], [8.81, 3.09, 2.65], [5.42, 2.06, 1.12], [8.1, 8.03, 8.52], [2.53, 6.13, 4.76], [2.29, 0.57, 8.62], [3.2, 6.32, 2.43], [8.5, 1.55, 0.75], [6.22, 3.35, 7.23], [3.74, 4.75, 6.47], [2.05, 3.79, 0.82], [1.04, 9.35, 4.62], [5.81, 4.29, 1.88], [9.58, 1.29, 7.12], [9.35, 1.91, 8.47], [0.45, 1.83, 6.32], [4.88, 5.85, 6.73], [5.01, 2.68, 3.46], [1.21, 0.62, 4.17], [1.83, 0.75, 2.89], [4.06, 3.58, 5.52], [5.71, 2.43, 9.84], [5.31, 7.93, 9.29], [5.92, 3.78, 9.57], [8.27, 8.92, 9.75], [5.78, 6.03, 0.43], [1.24, 5.33, 6.65], [1.01, 3.76, 1.91], [1.45, 3.4, 3.16], [5.84, 8.35, 4.14], [6.97, 8.34, 6.31], [5.58, 0.19, 9.09], [5.01, 0.25, 2.77], [8.93, 1.62, 2.21], [3.71, 2.26, 5.81], [5.24, 9.92, 0.34], [1.38, 6.93, 4.46], [9.49, 9.73, 9.45], [1.28, 5.18, 8.03], [6.03, 8.87, 5.37], [4.67, 3.81, 4.29], [4.02, 1.17, 5.0], [5.22, 8.53, 0.49], [2.52, 7.35, 1.87], [10.01, 5.58, 0.03], [5.51, 6.54, 9.19], [5.37, 8.0, 1.79], [0.16, 5.06, 8.87], [5.65, 9.0, 8.27], [4.73, 5.18, 3.75], [8.19, 0.67, 3.13], [3.57, 6.02, 3.78], [5.95, 4.3, 8.26], [5.64, 6.61, 1.74], [2.49, 5.4, 5.94], [6.97, 8.55, 7.64], [0.8, 1.73, 4.92], [9.02, 7.03, 4.06], [1.51, 8.27, 3.9], [2.04, 7.19, 0.47], [0.2, 9.12, 8.52], [9.01, 4.87, 0.86], [0.12, 6.51, 4.88], [2.13, 9.75, 2.1], [2.18, 8.6, 7.26], [2.06, 8.46, 2.61], [5.47, 2.99, 2.17], [5.28, 8.91, 2.94], [0.01, 5.65, 5.96]], "H": [[0.65, 6.29, 1.8], [9.3, 7.07, 3.01], [2.27, 4.77, 0.41], [3.51, 4.29, 7.43], [8.43, 5.55, 1.51], [8.15, 9.73, 2.69], [7.16, 1.0, 3.29], [7.78, 3.39, 2.5], [0.97, 2.68, 6.78], [3.56, 5.59, 1.72], [2.38, 0.55, 9.7], [5.59, 5.83, 5.91], [7.98, 5.35, 5.69], [1.71, 7.7, 6.89], [8.66, 0.58, 4.11], [9.99, 1.35, 2.24], [9.41, 4.46, 8.52], [2.25, 5.3, 8.5], [6.32, 7.39, 3.97], [3.19, 2.06, 6.74], [2.99, 3.39, 1.21], [9.46, 8.18, 6.8], [1.74, 3.16, 10.05], [8.14, 6.39, 4.14], [2.52, 3.37, 3.33], [2.69, 6.52, 9.98], [4.92, 9.06, 7.46], [8.97, 4.4, 4.25], [0.95, 3.79, 5.09], [8.41, 5.75, 7.33], [8.15, 2.52, 0.44], [8.58, 2.77, 4.77], [2.61, 9.89, 1.15], [6.44, 3.69, 6.23], [7.4, 9.53, 9.91], [3.19, 8.79, 6.92], [2.0, 8.12, 9.98], [5.51, 9.77, 5.66], [3.64, 0.2, 5.29], [8.38, 8.34, 0.61], [10.01, 2.77, 8.54], [8.91, 0.51, 6.77], [6.42, 1.31, 6.69], [7.78, 7.75, 5.9], [7.83, 7.01, 8.83], [8.33, 2.29, 8.48], [1.81, 1.51, 8.37], [2.16, 1.71, 2.54], [8.74, 4.14, 6.7], [9.98, 7.05, 8.0], [10.03, 7.52, 0.82], [8.73, 8.04, 4.32], [3.3, 0.58, 8.21], [0.48, 1.37, 0.13], [0.54, 9.18, 5.56], [8.26, 4.38, 0.24], [4.41, 6.84, 6.69], [7.63, 0.91, 0.67]]}}, "density": {"method": "It's an input.", "g_per_cm3": 1.72}, "pressure": {"method": "The static pressure at that density, in r²SCAN+rVV10 by our DFT code.", "known_error": "It was within 1.5 GPa of VASP's in 19 films. It depends on the quench, and isn't a prediction of a deposited film's stress.", "gpa": 5.0}, "thermal_conductivity": {"method": "Calculated by the harmonic theory of Allen and Feldman, in r²SCAN+rVV10 without spin, by our plane-wave PAW DFT code. That relaxed the cell's atoms again at its volume, to 0.003 eV/Å, and found its force constants by perturbation theory, at 500 eV and the k-point (¼, ¼, ¼). They were interpolated to 4×4×4 wavevectors. The long-ranged forces of the Born charges are left out in this cell, where the filled and empty levels at that k-point, which may be a defect's, lie within 0.5 eV, and the levels there are smeared by 0.05 eV. A mode's diffusivity sums its couplings to the others by the heat flux, and we gave that sum's delta function a Gaussian's standard deviation of 2.5 meV, which is four spacings of the lower half of the modes. The modes have Bose–Einstein statistics, and the structure is frozen at every temperature. Anharmonicity, the long free paths of sound waves, any electrons' heat and a film's interfaces are left out.", "known_error": "It failed its check, and can read far too low. For 17 films of silicon nitride, silicon and carbon at room temperature, it gave a median 0.7 of the measured value, and 0.4 to 1.0 for eight in ten. It told them apart no better than one constant does. Hydrogenated silicon came out at a third of the measured value, and a bulk diamond-like carbon at under a tenth. Three carbon films read 0.8 to 1.5 at room temperature, and 0.4 to 0.9 at 100 K.", "at_300_k_w_per_m_k": 1.0, "along_x_y_and_z_at_300_k_w_per_m_k": [0.4, 1.45, 1.16], "by_temperature_w_per_m_k": {"100 K": 0.388, "150 K": 0.582, "200 K": 0.747, "250 K": 0.886, "300 K": 1.0, "400 K": 1.18, "500 K": 1.3, "600 K": 1.39}}, "notes_on_the_results": {"remarks": ["1 of the 6 melts ended with crystallites or stacked layers, and is left out."]}, "run_times": ["r²SCAN+rVV10 relaxation, perturbation theory and Allen–Feldman sums in our DFT code (141 atoms): 473 s on 16 vCPUs (AMD EPYC)."]}